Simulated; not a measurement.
{"formula": "C6H2Cl2INO2", "space_group": "Pnma", "property": "relaxed structure and formation energy", "method": {"name": "r²SCAN+rVV10", "program": "dft", "known_error": "On molecular and organic crystals with hydrogen in our tests, none with a Hubbard U, it put 14 formation energies 0.1 eV per atom below their measured enthalpies, and made volumes 5% too small, on average. Its competing phases and elements may have used any of our builds. Put on one zero, their energies agreed within 0.13 meV per atom in nine of ten, but about one magnetic run in fifty ended in another state."}, "notes": ["A learned potential took the relaxation's first steps, and DFT finished it. No distortion of lower symmetry was looked for, except any that an order of spins or orbitals brings, so the crystal may be unstable against one.", "The values with spin–orbit coupling rest on a further run, with no atom moved. All the others leave it out.", "The hull is built from a list of measured and predicted phases of these elements, in the same method. Most of those were relaxed by a learned potential and then loosely by DFT, which in a few left the potential's cell as it was.", "The cohesive energy is relative to free atoms, and not to free molecules.", "An organic compound can lie far above the hull and still keep, since its bonds change only over high barriers.", "The groups are judged by their atoms' distances, and leave out bonds to metals.", "A label such as C1 counts that element's sites, in the structure's order.", "The formation energy is relative to graphite, H₂ molecules, O₂ molecules, N₂ molecules, solid I₂ and Cl₂ molecules.", "Our list of phases has no other structure of this formula, so none was compared.", "In a crystal of molecules, the gap in r²SCAN+rVV10 was typically 35 to 45% narrower than by G₀W₀ in our tests."], "structure": {"cell": {"a": 8.718, "b": 6.819, "c": 14.222}, "sites": [["C", "4c", 0.0074, 0.25, 0.0014], ["C", "4c", 0.2181, 0.25, 0.5836], ["C", "4c", 0.2361, 0.25, 0.487], ["C", "4c", 0.351, 0.25, 0.6372], ["C", "4c", 0.3771, 0.25, 0.4411], ["C", "4c", 0.4949, 0.25, 0.5958], ["H", "4c", 0.0968, 0.25, 0.861], ["H", "4c", 0.1056, 0.25, 0.6154], ["O", "8d", 0.0405, 0.0911, 0.4085], ["N", "4c", 0.0945, 0.25, 0.43], ["I", "4c", 0.3944, 0.25, 0.2951], ["Cl", "4c", 0.1894, 0.25, 0.0484], ["Cl", "4c", 0.3414, 0.25, 0.7581]], "relaxed_in": "r²SCAN+rVV10", "before_relaxation": {"source": "a measured one from the Crystallography Open Database", "space_group": "Pnma", "cell": {"a": 8.776, "b": 6.899, "c": 14.352}, "sites": [["C", "4c", 0.0053, 0.25, 0.0003], ["C", "4c", 0.2189, 0.25, 0.5821], ["C", "4c", 0.2376, 0.25, 0.4867], ["C", "4c", 0.349, 0.25, 0.6363], ["C", "4c", 0.377, 0.25, 0.441], ["C", "4c", 0.4935, 0.25, 0.594], ["H", "4c", 0.0828, 0.25, 0.8686], ["H", "4c", 0.1204, 0.25, 0.6096], ["O", "8d", 0.0424, 0.0934, 0.4082], ["N", "4c", 0.0963, 0.25, 0.43], ["I", "4c", 0.396, 0.25, 0.2967], ["Cl", "4c", 0.1871, 0.25, 0.0476], ["Cl", "4c", 0.3384, 0.25, 0.7556]]}}, "values": {"formation_energy_eV_per_atom": -0.016, "energy_above_hull_meV_per_atom": 486, "cohesive_energy_eV_per_atom": 4.69, "band_gap_eV": 2.38, "gap_is_direct": true, "least_direct_gap_eV": 2.38, "density_g_per_cm3": 2.5, "volume_Å3_per_atom": 15.1, "magnetic_order": "none", "formation_energy_with_spin_orbit_eV_per_atom": -0.015, "band_gap_with_spin_orbit_eV": 2.31, "least_direct_gap_with_spin_orbit_eV": 2.31, "covalent_groups_of_non_metals_per_formula_unit": {"C6H2Cl2INO2": 1}, "dimensions_of_bonding": 0, "is_polar": false, "nearest_neighbours_Å": {"C–H": 1.08, "O–N": 1.22, "C–C": 1.38, "C–Cl": 1.72, "C–I": 2.08}, "neighbours": {"C1 and C4": "2 C at 1.39 to 1.40 Å (121 to 122° apart) and 1 Cl at 1.72 Å", "C2 and C6": "1 H at 1.08 Å and 2 C at 1.38 to 1.39 Å (C–C–C 117 to 120°)", "C3": "2 C at 1.38 and 1.39 Å and 1 N at 1.48 Å", "C5": "2 C at 1.39 and 1.40 Å (116° apart) and 1 I at 2.08 Å", "H1 and H2": "1 C at 1.08 Å", "O": "1 N at 1.22 Å", "N": "2 O at 1.22 Å (125° apart) and 1 C at 1.48 Å", "I": "1 C at 2.08 Å", "Cl1 and Cl2": "1 C at 1.72 Å"}, "lowest_mixture_of_other_formulas": [{"formula": "C", "share_of_atoms": 0.357}, {"formula": "CO2", "space_group": "Pa-3", "share_of_atoms": 0.214, "formation_energy_eV_per_atom": -1.384, "structure_is_from": "the Materials Project"}, {"formula": "NH4Cl", "space_group": "P-43m", "share_of_atoms": 0.214, "formation_energy_eV_per_atom": -0.706, "structure_is_from": "the Materials Project"}, {"formula": "ICl", "space_group": "P2_1/c", "share_of_atoms": 0.107, "formation_energy_eV_per_atom": -0.251, "structure_is_from": "the Materials Project"}, {"formula": "ICl3", "space_group": "P-1", "share_of_atoms": 0.071, "formation_energy_eV_per_atom": -0.355, "structure_is_from": "the Materials Project"}, {"formula": "N2", "space_group": "P4_2/mnm", "share_of_atoms": 0.036, "formation_energy_eV_per_atom": -0.047, "structure_is_from": "the Materials Project"}], "energy_above_that_mixture_meV_per_atom": 486}, "measured": ["Measured at 90 K: a = 8.776 Å, b = 6.899 Å and c = 14.352 Å (Li et al., Acta Crystallographica E, 2014; COD 2239502). The relaxed volume is 2.7% smaller. In the measured cell, the relaxed fractional coordinates put every atom but H within 0.05 Å of its measured place, and every H within 0.17 Å. A measured place of H is often rough, above all where it was found with X-rays, which hardly see H and put it too near the atom that it is bonded to.", "Measured: volume 15.52 Å³/atom (90 K, diffraction)."], "notes_on_the_results": {"notes": ["The strongest bonds, judged by their lengths, form separate C₆H₂O₂NICl₂ groups, and the shortest contact between those is H–Cl at 2.59 Å. Between atoms other than H it is O–O at 2.97 Å.", "The relaxed crystal is itself among the listed phases, and the Materials Project or the COD lists a sample in its space group.", "No moments survive from a start with parallel spins.", "The band gap is direct, at Γ."]}, "run_times": {"relaxation_and_ground_state": ["The learned potential PET-MAD, first guess at the structure, which DFT may not use (56 atoms): 31 s on 4 vCPUs (AMD EPYC).", "r²SCAN+rVV10 single point (56 atoms, 12 k-points, spin-polarised): 29 s on 16 vCPUs (Intel Xeon).", "r²SCAN+rVV10 single point (56 atoms, 8 k-points): 27 s on 4 vCPUs (Intel Xeon).", "r²SCAN+rVV10 relaxation, 2 runs (56 atoms): 35 s (48 k-points, 2 steps) and 63 s (12 k-points, 10 steps) on 16 vCPUs (Intel Xeon).", "r²SCAN+rVV10 single point with band energies, 2 runs (56 atoms, 12 k-points): 29 s (bands at 24 k-points) and 58 s (bands at 51 k-points) on 16 vCPUs (Intel Xeon).", "r²SCAN+rVV10+SOC single point with band energies (56 atoms, 8 k-points, bands at 13 k-points): 66 s on 16 vCPUs (Intel Xeon).", "Together these used 79 vCPU-minutes."]}}